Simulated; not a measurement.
{"formula": "Bi6WO12", "space_group": "R-3", "property": "point defect", "of": {"defect": "interstitial O"}, "method": {"name": "r²SCAN+rVV10 supercell at one k-point, searched from several starting structures in PBEsol, relaxed in VASP, given its energies by single points in our DFT code, corrected for its size, and set against HSE06's band edges", "program": "VASP 6.6.1 for the supercells' structures, with our DFT code for their energies, our DFT code for the band edges and the permittivity, and pydefect 0.10.1 for the correction", "known_error": "This sort of defect wasn't checked systematically, but donors' levels deeper than 0.1 eV were 0.4 eV from measured ones on average, and anion vacancies' 0.6 eV; formation energies were 0.5 eV off for Schottky and Frenkel pairs, nearly all in halides, and a like calculation of neutral oxygen vacancies was 0.8 eV off. All those tests but the oxygen vacancies' had VASP's energies for the supercells, and not our DFT code's. The cells weren't relaxed again in our DFT code, which would usually change the energies only slightly. A capture's relaxation and emission peak are more sensitive to that."}, "notes": ["Charges from +2 to −2 were calculated, in a supercell of 76 atoms whose images lie 10.4 Å apart. There, at one mean-value k-point, away from Γ, VASP relaxed 18 defect structures with PBEsol, and then, with r²SCAN+rVV10, the best at each charge that the defect held. A relaxation stops, often at its first step in the second functional, once it is predicted to gain under 4 meV more in the first or 8 meV in the second, and that gain is counted. One that runs out of steps may have up to 50 meV left. The size correction (after Kumagai and Oba) uses a static permittivity of 37 to 82 by axis.", "The remaining notes are on the crystal's structure and ground state.", "Without spin–orbit coupling, a wide gap in r²SCAN+rVV10 of an oxide of Bi is typically within about 10% of the measured edge of absorption.", "With spin–orbit coupling a gap in r²SCAN+rVV10 is usually too narrow, so it needn't be nearer the real one than the gap without."], "values": {"host_band_gap_eV": 3.33, "stable_charges": [2, 0, -1, -2], "transition_levels": [{"charges": "+2/0", "above_valence_band_eV": 0.37, "below_conduction_band_eV": 2.96}, {"charges": "0/-1", "above_valence_band_eV": 1.09, "below_conduction_band_eV": 2.24}, {"charges": "-1/-2", "above_valence_band_eV": 1.86, "below_conduction_band_eV": 1.46}], "formation_energy_with_fermi_level_at_valence_band_top_eV": {"+2": 1.04, "+1": 1.74, "0": 1.78, "-1": 2.87, "-2": 4.73}, "formation_energy_with_fermi_level_in_mid_gap_eV": 1.2, "growth_for_these_energies": {"favours_the_defect": "most", "chemical_potentials_from_elements_at_0_K_eV": {"O": -1.1}, "in_equilibrium_with": ["the phases into which the crystal would decompose, in its place", "O₂ gas at 1000 K and 1 bar"]}, "opposite_growth": {"chemical_potentials_from_elements_at_0_K_eV": {"O": -2.24}, "in_equilibrium_with": ["the phases into which the crystal would decompose, in its place", "elemental Bi", "solid Bi₂O₃ from the Materials Project"], "adds_to_formation_energy_eV": 1.14}, "unpaired_electrons": {"+2": 0, "0": 0, "-1": 1, "-2": 0}, "capture_of_a_carrier": {"charge_before": -2, "captures": "hole", "zero_phonon_line_eV": 1.86, "relaxation_energy_eV": null, "mean_phonon_energy_meV": null, "huang_rhys_factor": null, "classical_barrier_to_nonradiative_capture_eV": null, "emission_peak_if_radiative_eV": null, "emission_width_at_300_K_eV": null}}, "structure": {"cell": {"a": 10.357, "c": 9.315}, "sites": [["Bi", "18f", 0.0474, 0.2407, 0.6582], ["W", "3a", 0, 0, 0], ["O", "18f", 0.0423, 0.1704, 0.8835], ["O", "18f", 0.0398, 0.2012, 0.3869]], "relaxed_in": "r²SCAN+rVV10", "starting_structure": "a calculated one from the Alexandria database"}, "ground_state": {"method": "r²SCAN+rVV10", "program": "our DFT code", "energy_above_hull_meV_per_atom": 16, "magnetic_order": "none"}, "notes_on_the_results": {"notes": ["Aligned by the mean electrostatic potential, HSE06's valence-band top lies 0.45 eV below r²SCAN+rVV10's, and its conduction-band bottom 0.33 eV above r²SCAN+rVV10's, whose gap is 2.54 eV with the supercell's settings. These values leave out spin–orbit coupling, which narrows the ground state's gap by 0.53 eV. Unless it is said below, a deep level stays put while those edges move, so its depth changes by that edge's shift.", "The formation energies and levels are from single points in our DFT code with r²SCAN+rVV10, at the same k-point, on the structures that VASP relaxed: the perfect cell's and the defect's at charges of +2, +1, 0, −1 and −2, and also as the trapped hole distorts it. The elements' energies are our DFT code's too, as the chemical potentials are. The structures, the spins, the orbitals that decide which states count and the relaxation that follows a capture are VASP's. So are r²SCAN's own gap and band edges above.", "The level (+2/0) takes more than one electron at once (negative U), and there the charge +1 lies 0.33 eV higher.", "At a charge of −2, it has 3 Bi at 2.19 to 2.24 Å and 4 O at 2.52 to 2.64 Å. At a charge of −1, with one unpaired electron and 73% of the atoms' spin on five O and one Bi, it has 3 Bi at 2.10 to 2.14 Å and 3 O at 2.49 Å. At a charge of 0, it has 3 Bi at 2.09 to 2.16 Å and 3 O at 2.51 Å. At a charge of +2, it has 1 O at 1.42 Å.", "These energies put the crystal 16 meV per atom above its competing phases of other formulas, which is within the functional's error, so it is taken as level with them, which narrows the chemical potentials' range or fixes them. From its element at 0 K, whatever else that would form, it costs 1.10 eV less.", "At a charge of −2 the defect can capture a hole from the valence-band top, which frees 1.86 eV. The energy that the atoms then give to phonons is uncertain, since before they move the captured carrier may lie partly in a band, so it isn't given, and nor is what follows from it. Any error in HSE06's gap passes into these energies.", "O₂ is taken as no richer than at 1000 K and 1 bar, and all else is at 0 K. With the Fermi level less than 0.96 eV below the conduction-band bottom its energy is below zero, so it would form until it had pushed the Fermi level back.", "The level (+2/0) lies inside r²SCAN's own valence band, and would leave the gap if it moved with that edge to HSE06's. Each charge's spin was chosen at a k-point that splits degenerate levels, and in PBEsol unless another came close there, so a higher one may be the true one. Only its likeliest places were calculated, so a lower one may have been missed. Only the nearest neighbours are listed, so longer bonds may be left out. In such a compound of Bi and W, HSE06's gap may be too wide as well as too narrow, and the levels' depths err with it. The edges' error also passes into the formation energies of charged states, and of those with a shallow or localised carrier."]}, "run_times": {"this_property": ["Our DFT code, r²SCAN single point, 2 runs (19 atoms): 6 s (54 k-points) and 16 s (162 k-points) on 4 vCPUs (Intel Xeon 6975P-C).", "Our DFT code, r²SCAN single point with band energies, 3 runs (19 atoms): from 12 s (54 k-points, bands at 40 k-points) to 15 s (54 k-points, bands at 47 k-points) on 4 vCPUs, summing to 39 s.", "Our DFT code, HSE06 single point with band energies (19 atoms, 54 k-points, bands at 3 k-points): 2.0 min on 16 vCPUs (AMD EPYC).", "Our DFT code, r²SCAN DFPT Γ-point phonons, permittivity and Born charges with their ground state (19 atoms, 4×4×4 k-mesh, further k-points of its own for the field's response): 67 s on 16 vCPUs (AMD EPYC).", "pydefect, finite-size charge corrections, 27 runs: 2 to 8 s each on 4 vCPUs (AMD EPYC), summing to 1.7 min.", "Our DFT code, r²SCAN+rVV10 single point, 7 runs (1 k-point): from 54 s (76 atoms) to 1.9 min (77 atoms, spin-polarised, charged cell) on 4 vCPUs (Intel Xeon), summing to 9.1 min.", "Our DFT code, r²SCAN+rVV10 single point with band energies, 2 runs (19 atoms, 80 k-points): 26 s (bands at 4 k-points) and 39 s (bands at 14 k-points) on 4 vCPUs (Intel Xeon).", "Its runs, timed or not, include those on the perfect crystal, and any on an element, but not those behind its hull of competing phases."]}}